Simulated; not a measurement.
{"material": "LaAl₀.₂₅Sc₀.₇₅O₃/La₀.₅Y₀.₅Al₀.₂₅Lu₀.₇₅O₃ on Ba₀.₅Ca₀.₅SnO₃(001)", "family": "junctions of perovskite oxides", "design": {"substrate": "Ba0.5Ca0.5SnO3", "face": "001", "first": "LaAl0.25Sc0.75O3", "second": "La0.5Y0.5Al0.25Lu0.75O3"}, "junction": "LaAl₀.₂₅Sc₀.₇₅O₃/La₀.₅Y₀.₅Al₀.₂₅Lu₀.₇₅O₃ on Ba₀.₅Ca₀.₅SnO₃(001)", "structure": "perovskite", "substrate": "Ba₀.₅Ca₀.₅SnO₃", "face": "(001)", "method": {"program": "dft", "version": "0.2.0 for most permittivities and relaxations of superlattices", "settings": "PAW at 520 eV. Each layer is relaxed in r²SCAN as a strained bulk crystal. Its band edges are those of a dielectric-dependent hybrid, which is PBE0 with its share of exact exchange set once to the inverse of the layer's electronic permittivity in r²SCAN. r²SCAN adds the shifts from a finer k-mesh and from spin–orbit coupling. The potentials at the atoms of an r²SCAN superlattice line up the two layers, whose middles are held while the interfaces relax, and the barriers are the mean of its two interfaces'."}, "check_against_measurements": {"summary": "The barrier for holes was compared with five measured junctions (Schafranek et al., 2011; Treske et al., 2015; Baniecki et al., 2017; Kim et al., 2019; Hoffmann et al., 2026), which are too few for a verdict. Two of the five are photoemission values that their authors think 0.3 and 0.4 eV too small, and two more junctions were left out since laboratories disagree. Its mean error was 0.58 eV in a value, more than the measured values' mean size of 0.34 eV, and 0.43 eV in a change between two junctions, which beats predicting no change (0.73 eV) only through one of the five. Two barriers calculated as 1.1 eV were measured as 0.16 and 0.30 eV, and one calculated as −0.54 eV as 0.15 eV. HSE06, which hadn't been chosen beforehand, did better on the same five, with 0.37 eV in a value and 0.16 eV in a change. The barrier for electrons did worse than predicting no change, with a mean error of 1.2 eV on six junctions, whose values were derived from valence offsets and gaps, or from tunnelling fits that their authors call underestimates (Kim et al., 2017 and 2019; Cho et al., 2021). Alloys and the gaps are unchecked.", "properties": {"barrier for holes": {"bar": "missed, with too few cases, an error in a change of 0.43 eV, against a bar of 0.35 and 0.73 for predicting no change, and an error in a value of 0.58 eV, against a bar of 0.17", "least_change_taken_as_resolved": "0.75 eV"}}, "failed": {"barrier for electrons": "an error in a change of 0.83 eV, against a bar of 0.13 and 0.27 for predicting no change"}}, "warnings": "An alloy is one small ordered cell, the interfaces are undoped, and the atoms don't vibrate. Whether a layer could be grown, or would relax its strain, separate or take another structure, is untested. Each bulk layer keeps a centre of inversion, so a ferroelectric is calculated unpolarised. The superlattice's free planes can polarise. In five junctions with a titanate, barring their moves in the plane changed the r²SCAN line-up by up to 0.05 eV. Relaxed in the DFT code's r²SCAN, eleven alloys' lattice constants lay from 0.1% below to 0.8% above the interpolated ones, so an alloy's strains can be out by that much. Two B cations in equal amounts are in rock-salt order, whose gap may be far from a random alloy's. The layers share an AO plane at one interface and a BO₂ plane at the other, and the barriers are the mean of the two. Those planes leave no charge even where the cations' valences differ, so any electron gas is left out.", "definitions": "The barrier for electrons is the second layer's conduction edge less the first's, and that for holes is the first's valence edge less the second's. Of the four methods, the last is the result, and the only one that the check against measurements speaks of. The substrate only sets the lattice in the plane. Strain is positive under tension, against a lattice that in an alloy is interpolated linearly between calculated ones.", "barriers_from_the_first_layer_into_the_second_eV": {"r²SCAN": {"electrons": 0.812, "holes": -0.896}, "HSE06": {"electrons": 0.659, "holes": -0.597}, "dielectric-dependent hybrid": {"electrons": 0.736, "holes": -0.5}, "that hybrid with spin–orbit coupling": {"electrons": 0.735, "holes": -0.689}}, "calculated_alignment": "staggered (type II)", "layers": [{"material": "LaAl₀.₂₅Sc₀.₇₅O₃", "is_an_ordered_model_of_an_alloy": true, "strains_along_the_cell_vectors_in_the_plane_percent": [1.37, 1.37], "principal_strains_in_the_plane_percent": [1.37, 1.37], "strain_along_the_growth_percent": -0.85, "mean_bonds_A": {"Al–O": 1.969, "Sc–O": 2.101}, "mean_B_O_B_angles_degrees": {"in the plane": 153.1, "across the plane": 150.5}, "electronic_permittivity_r2scan": 4.58, "share_of_exact_exchange": 0.218, "orbitals_of_the_edges_r2scan": {"valence": {"O 2p": 0.975, "La 5p": 0.008, "La 5d": 0.008}, "conduction": {"O 2p": 0.031, "Sc 3d": 0.55, "La 5d": 0.125, "La 4f": 0.292}}, "gap_eV": {"r²SCAN": 4.486, "HSE06": 5.811, "dielectric-dependent hybrid": 6.237, "that hybrid with spin–orbit coupling": 6.235}, "structure_before_relaxing_A": {"symbols": ["O", "O", "O", "O", "O", "O", "O", "O", "O", "O", "O", "O", "Al", "Sc", "Sc", "Sc", "La", "La", "La", "La"], "cell": [[5.717, 0.0, 0.0], [0.0, 5.717, 0.0], [0.0, 0.0, 7.912362]], "positions": [[1.286325, 1.572175, -0.197788], [4.144825, 1.286325, 0.197788], [1.572175, 4.430675, -0.197788], [4.430675, 4.144825, 0.197788], [0.28588, 0.0, 1.97809], [2.57262, 2.8585, 1.97809], [1.286325, 1.572175, 4.153969], [4.144825, 1.286325, 3.758393], [1.572175, 4.430675, 4.153969], [4.430675, 4.144825, 3.758393], [-0.28588, 0.0, 5.934271], [3.14438, 2.8585, 5.934271], [0.0, 0.0, 0.0], [2.8585, 2.8585, 0.0], [0.0, 0.0, 3.956181], [2.8585, 2.8585, 3.956181], [2.8585, 0.0, 1.97809], [0.0, 2.8585, 1.97809], [2.8585, 0.0, 5.934271], [0.0, 2.8585, 5.934271]]}, "structure_after_relaxing_A": {"symbols": ["O", "O", "O", "O", "O", "O", "O", "O", "O", "O", "O", "O", "Al", "Sc", "Sc", "Sc", "La", "La", "La", "La"], "cell": [[5.717, 0.0, 0.0], [0.0, 5.717, 0.0], [0.008079, -0.012282, 7.909483]], "positions": [[1.217586, 1.532722, 7.563663], [4.192399, 1.205681, 0.353458], [1.53268, 4.499037, 7.556025], [4.507493, 4.171996, 0.34582], [0.486105, 0.118647, 1.872668], [2.343013, 3.009843, 1.967141], [1.147251, 1.708746, 4.311483], [4.010256, 1.131486, 3.570768], [1.714823, 4.573233, 4.338715], [4.577828, 3.995972, 3.598001], [5.238974, -0.130929, 6.036815], [3.382066, 2.694875, 5.942343], [-0.0, -0.0, -0.0], [2.8585, 2.8585, 0.0], [0.004039, -0.006141, 3.954742], [2.862539, 2.852359, 3.954742], [2.896303, -0.192848, 1.931704], [-0.031919, 2.639269, 1.932547], [2.828776, 0.180566, 5.97778], [0.039998, 3.065449, 5.976936]]}}, {"material": "La₀.₅Y₀.₅Al₀.₂₅Lu₀.₇₅O₃", "is_an_ordered_model_of_an_alloy": true, "strains_along_the_cell_vectors_in_the_plane_percent": [0.28, 0.28], "principal_strains_in_the_plane_percent": [0.28, 0.28], "strain_along_the_growth_percent": 0.89, "mean_bonds_A": {"Al–O": 1.982, "Lu–O": 2.198}, "warning": "The spin–orbit shift of a valence edge with Lu 4f in it is r²SCAN's, and is too large. In LaLuO₃ the DFT code gives 0.21 eV in r²SCAN, and 0.04 eV in the hybrid itself.", "mean_B_O_B_angles_degrees": {"in the plane": 142.8, "across the plane": 141.1}, "electronic_permittivity_r2scan": 4.24, "share_of_exact_exchange": 0.236, "orbitals_of_the_edges_r2scan": {"valence": {"O 2p": 0.691, "Lu 5p": 0.007, "Lu 4f": 0.278, "La 5d": 0.008, "Y 4d": 0.009}, "conduction": {"O 2s": 0.007, "O 2p": 0.055, "Lu 5d": 0.251, "La 5d": 0.192, "La 4f": 0.399, "Y 4d": 0.084}}, "gap_eV": {"r²SCAN": 4.402, "HSE06": 5.874, "dielectric-dependent hybrid": 6.473, "that hybrid with spin–orbit coupling": 6.282}, "structure_before_relaxing_A": {"symbols": ["O", "O", "O", "O", "O", "O", "O", "O", "O", "O", "O", "O", "Al", "Lu", "Lu", "Lu", "La", "Y", "La", "Y"], "cell": [[5.717, 0.0, 0.0], [0.0, 5.717, 0.0], [0.0, 0.0, 8.049453]], "positions": [[1.286325, 1.572175, -0.201222], [4.144825, 1.286325, 0.201222], [1.572175, 4.430675, -0.201222], [4.430675, 4.144825, 0.201222], [0.28587, 0.0, 2.012363], [2.57263, 2.8585, 2.012363], [1.286325, 1.572175, 4.225949], [4.144825, 1.286325, 3.823504], [1.572175, 4.430675, 4.225949], [4.430675, 4.144825, 3.823504], [-0.28587, 0.0, 6.03709], [3.14437, 2.8585, 6.03709], [0.0, 0.0, 0.0], [2.8585, 2.8585, 0.0], [0.0, 0.0, 4.024727], [2.8585, 2.8585, 4.024727], [2.8585, 0.0, 2.012363], [0.0, 2.8585, 2.012363], [2.8585, 0.0, 6.03709], [0.0, 2.8585, 6.03709]]}, "structure_after_relaxing_A": {"symbols": ["O", "O", "O", "O", "O", "O", "O", "O", "O", "O", "O", "O", "Al", "Lu", "Lu", "Lu", "La", "Y", "La", "Y"], "cell": [[5.717, 0.0, 0.0], [0.0, 5.717, 0.0], [0.100771, -0.177303, 8.134416]], "positions": [[1.12742, 1.486245, 7.715435], [4.161795, 1.102834, 0.423771], [1.655976, 4.436864, 7.710645], [4.690351, 4.053452, 0.418981], [0.583298, 0.276118, 1.885867], [2.116313, 3.008017, 2.025698], [1.120578, 1.708434, 4.757268], [3.942665, 0.950436, 3.608714], [1.875106, 4.589261, 4.525702], [4.697193, 3.831264, 3.377148], [5.234472, -0.453421, 6.248549], [3.701457, 2.531681, 6.108718], [-0.0, -0.0, 0.0], [2.8585, 2.8585, -0.0], [0.050385, -0.088651, 4.067208], [2.908885, 2.769849, 4.067208], [2.944859, -0.29803, 1.982483], [-0.036636, 2.514694, 1.843088], [2.872912, 0.120727, 6.151933], [0.137407, 3.025004, 6.291328]]}}], "superlattice": {"thicknesses_A": {"La₀.₅Y₀.₅Al₀.₂₅Lu₀.₇₅O₃": 22.4, "LaAl₀.₂₅Sc₀.₇₅O₃": 25.7}, "atoms_held": [1, 3, 6, 8, 11, 14, 17, 20, 23, 26, 29, 31, 34, 36, 39, 42, 45, 48, 51, 53, 56, 59, 63, 66, 70, 73, 76, 79, 82, 85, 89, 92, 95, 98, 102, 105, 108, 111, 115, 118], "structure_before_relaxing_A": {"symbols": ["O", "O", "O", "O", "O", "O", "O", "O", "O", "O", "O", "O", "O", "O", "O", "O", "O", "O", "O", "O", "O", "O", "O", "O", "O", "O", "O", "O", "O", "O", "O", "O", "O", "Al", "Al", "Al", "Lu", "Lu", "Lu", "Lu", "Lu", "Lu", "Lu", "Lu", "La", "La", "La", "Y", "Y", "Y", "La", "La", "Y", "Y", "Y", "O", "O", "O", "O", "O", "O", "O", "O", "O", "O", "O", "O", "O", "O", "O", "O", "O", "O", "O", "O", "O", "O", "O", "O", "O", "O", "O", "O", "O", "O", "O", "O", "O", "O", "O", "O", "O", "O", "O", "Al", "Al", "Al", "Sc", "Sc", "Sc", "Sc", "Sc", "Sc", "Sc", "Sc", "Sc", "Sc", "La", "La", "La", "La", "La", "La", "La", "La", "La", "La", "La", "La", "La"], "cell": [[5.717, 0.0, 0.0], [0.0, 5.717, 0.0], [0.303377, -0.5275, 48.075464]], "positions": [[1.330026, 1.136048, 47.656483], [1.12742, 1.486245, 7.715435], [1.228191, 1.308942, 15.849851], [4.262566, 0.925531, 8.558187], [4.363337, 0.748228, 16.692603], [1.858582, 4.086667, 47.651693], [1.655976, 4.436864, 7.710645], [1.756747, 4.259561, 15.845061], [4.791122, 3.876149, 8.553397], [4.891893, 3.698846, 16.687813], [0.583298, 0.276118, 1.885867], [0.684069, 0.098815, 10.020283], [0.78484, -0.078488, 18.154699], [2.116313, 3.008017, 2.025698], [2.217084, 2.830714, 10.160114], [2.317855, 2.653411, 18.29453], [1.120578, 1.708434, 4.757268], [1.221349, 1.531131, 12.891684], [1.32212, 1.353828, 21.0261], [3.942665, 0.950436, 3.608714], [4.043436, 0.773133, 11.74313], [4.144207, 0.59583, 19.877546], [1.875106, 4.589261, 4.525702], [1.975877, 4.411958, 12.660118], [2.076648, 4.234655, 20.794534], [4.697193, 3.831264, 3.377148], [4.797964, 3.653961, 11.511564], [4.898735, 3.476658, 19.64598], [5.234472, 5.263579, 6.248549], [5.335243, 5.086276, 14.382965], [3.701457, 2.531681, 6.108718], [3.802228, 2.354378, 14.243134], [3.902999, 2.177075, 22.37755], [0.0, -0.0, 0.0], [0.100771, 5.539697, 8.134416], [0.201542, 5.362394, 16.268832], [2.959271, 2.681197, 8.134416], [3.060042, 2.503894, 16.268832], [0.050385, 5.628349, 4.067208], [0.151156, 5.451046, 12.201624], [0.251927, 5.273743, 20.33604], [2.908885, 2.769849, 4.067208], [3.009656, 2.592546, 12.201624], [3.110427, 2.415243, 20.33604], [2.944859, 5.41897, 1.982483], [3.04563, 5.241667, 10.116899], [3.146401, 5.064364, 18.251315], [5.680364, 2.514694, 1.843088], [0.064135, 2.337391, 9.977504], [0.164906, 2.160088, 18.11192], [2.872912, 0.120727, 6.151933], [2.973683, -0.056576, 14.286349], [0.137407, 3.025004, 6.291328], [0.238178, 2.847701, 14.425744], [0.338949, 2.670398, 22.56016], [1.488647, 1.05435, 24.001195], [1.496726, 1.042068, 31.910678], [1.504805, 1.029786, 39.820161], [4.471539, 0.715027, 24.700473], [4.479618, 0.702745, 32.609956], [4.487697, 0.690463, 40.519439], [4.192399, 1.205681, 0.353458], [1.803741, 4.020665, 23.993557], [1.81182, 4.008383, 31.90304], [1.819899, 3.996101, 39.812523], [4.786633, 3.681342, 24.692835], [4.794712, 3.66906, 32.602318], [4.802791, 3.656778, 40.511801], [4.507493, 4.171996, 0.34582], [0.765245, 5.344993, 26.219683], [0.773324, 5.332711, 34.129166], [0.781403, -0.396571, 42.038649], [2.622153, 2.519189, 26.314156], [2.630232, 2.506907, 34.223639], [2.638311, 2.494625, 42.133122], [1.426391, 1.218092, 28.658498], [1.43447, 1.20581, 36.567981], [1.442549, 1.193528, 44.477464], [4.289396, 0.640832, 27.917783], [4.297475, 0.62855, 35.827266], [4.305554, 0.616268, 43.736749], [1.993963, 4.082579, 28.68573], [2.002042, 4.070297, 36.595213], [2.010121, 4.058015, 44.504696], [4.856968, 3.505318, 27.945016], [4.865047, 3.493036, 35.854499], [4.873126, 3.480754, 43.763982], [5.510035, 5.107699, 22.474347], [5.518114, 5.095417, 30.38383], [5.526193, 5.083135, 38.293313], [5.534272, 5.070853, 46.202796], [3.661206, 2.204221, 30.289358], [3.669285, 2.191939, 38.198841], [3.677364, 2.179657, 46.108324], [0.27914, 5.226346, 24.347015], [0.287219, 5.214064, 32.256498], [0.295298, 5.201782, 40.165981], [3.13764, 2.367846, 24.347015], [3.145719, 2.355564, 32.256498], [3.153798, 2.343282, 40.165981], [2.8585, 2.8585, -0.0], [0.283179, 5.220205, 28.301757], [0.291258, 5.207923, 36.21124], [0.299337, 5.195641, 44.120723], [3.141679, 2.361705, 28.301757], [3.149758, 2.349423, 36.21124], [3.157837, 2.337141, 44.120723], [3.175443, 5.033498, 26.278719], [3.183522, 5.021216, 34.188202], [3.191601, 5.008934, 42.097685], [0.247221, 2.148615, 26.279562], [0.2553, 2.136333, 34.189045], [5.980379, 2.124051, 42.098528], [3.099837, 5.419194, 22.415312], [3.107916, -0.310088, 30.324795], [3.115995, -0.32237, 38.234278], [3.124074, -0.334652, 46.143761], [0.319138, 2.574795, 30.323951], [0.327217, 2.562513, 38.233434], [0.335296, 2.550231, 46.142917]]}, "structure_after_relaxing_A": {"symbols": ["O", "O", "O", "O", "O", "O", "O", "O", "O", "O", "O", "O", "O", "O", "O", "O", "O", "O", "O", "O", "O", "O", "O", "O", "O", "O", "O", "O", "O", "O", "O", "O", "O", "Al", "Al", "Al", "Lu", "Lu", "Lu", "Lu", "Lu", "Lu", "Lu", "Lu", "La", "La", "La", "Y", "Y", "Y", "La", "La", "Y", "Y", "Y", "O", "O", "O", "O", "O", "O", "O", "O", "O", "O", "O", "O", "O", "O", "O", "O", "O", "O", "O", "O", "O", "O", "O", "O", "O", "O", "O", "O", "O", "O", "O", "O", "O", "O", "O", "O", "O", "O", "O", "Al", "Al", "Al", "Sc", "Sc", "Sc", "Sc", "Sc", "Sc", "Sc", "Sc", "Sc", "Sc", "La", "La", "La", "La", "La", "La", "La", "La", "La", "La", "La", "La", "La"], "cell": [[5.717, 0.0, 0.0], [0.0, 5.717, 0.0], [0.303377, -0.5275, 48.075464]], "positions": [[1.487475, 1.065835, 47.721075], [1.12742, 1.486245, 7.715435], [1.234807, 1.311468, 15.838087], [4.262566, 0.925531, 8.558187], [4.374636, 0.766639, 16.680285], [1.896114, 4.033628, 47.738105], [1.655976, 4.436864, 7.710645], [1.754668, 4.264098, 15.840149], [4.791122, 3.876149, 8.553397], [4.880884, 3.714258, 16.706484], [0.536722, 0.265688, 1.897452], [0.684069, 0.098815, 10.020283], [0.815791, -0.064344, 18.137838], [2.167028, 2.989709, 1.980691], [2.217084, 2.830714, 10.160114], [2.301196, 2.66504, 18.29887], [1.104026, 1.675615, 4.729893], [1.221349, 1.531131, 12.891684], [1.333688, 1.419301, 21.05297], [3.836459, 0.842252, 3.693599], [4.043436, 0.773133, 11.74313], [4.273253, 0.752779, 19.749639], [1.773787, 4.483387, 4.604865], [1.975877, 4.411958, 12.660118], [2.194533, 4.378591, 20.683967], [4.687124, 3.793307, 3.331767], [4.797964, 3.653961, 11.511564], [4.916663, 3.538319, 19.680506], [5.214829, 5.263636, 6.252313], [5.335243, 5.086276, 14.382965], [3.706695, 2.53751, 6.097772], [3.802228, 2.354378, 14.243134], [3.84705, 2.217398, 22.399513], [0.04553, -9e-05, 0.035549], [0.100771, 5.539697, 8.134416], [0.209095, 5.374113, 16.261108], [2.959271, 2.681197, 8.134416], [3.048376, 2.513955, 16.269879], [0.026157, 5.618873, 4.083014], [0.151156, 5.451046, 12.201624], [0.282231, 5.309264, 20.299391], [2.908014, 2.747498, 4.065702], [3.009656, 2.592546, 12.201624], [3.108291, 2.462256, 20.319686], [2.95102, 5.41552, 1.941348], [3.04563, 5.241667, 10.116899], [3.162316, 5.096133, 18.244298], [5.709884, 2.554142, 1.804067], [0.064135, 2.337391, 9.977504], [0.126886, 2.159525, 18.133826], [2.863264, 0.107759, 6.144402], [2.973683, -0.056576, 14.286349], [0.159885, 3.036042, 6.276358], [0.238178, 2.847701, 14.425744], [0.298853, 2.660883, 22.568529], [1.388814, 1.137767, 23.993577], [1.496726, 1.042068, 31.910678], [1.504735, 1.032905, 39.824297], [4.414674, 0.655367, 24.712189], [4.479618, 0.702745, 32.609956], [4.488816, 0.693041, 40.525211], [4.198584, 1.190003, 0.406337], [1.810464, 4.024906, 23.96821], [1.81182, 4.008383, 31.90304], [1.821565, 3.999194, 39.816825], [4.820859, 3.625491, 24.723993], [4.794712, 3.66906, 32.602318], [4.805117, 3.659444, 40.517519], [4.620066, 4.0788, 0.382717], [0.766609, 5.340606, 26.20837], [0.773324, 5.332711, 34.129166], [0.782594, -0.392443, 42.04799], [2.63525, 2.509042, 26.306035], [2.630232, 2.506907, 34.223639], [2.643009, 2.498628, 42.14256], [1.434042, 1.203352, 28.657423], [1.43447, 1.20581, 36.567981], [1.446738, 1.197464, 44.483921], [4.294077, 0.62835, 27.929816], [4.297475, 0.62855, 35.827266], [4.310689, 0.62481, 43.751211], [1.996167, 4.070436, 28.684481], [2.002042, 4.070297, 36.595213], [2.012034, 4.065055, 44.511944], [4.85983, 3.495945, 27.956388], [4.865047, 3.493036, 35.854499], [4.871006, 3.491971, 43.777376], [5.478808, 4.952586, 22.481375], [5.521303, 5.091759, 30.384792], [5.526193, 5.083135, 38.293313], [5.541589, 5.064841, 46.236068], [3.661997, 2.19829, 30.290555], [3.669285, 2.191939, 38.198841], [3.671707, 2.182128, 46.137677], [0.244884, 5.215682, 24.338154], [0.287219, 5.214064, 32.256498], [0.296494, 5.204703, 40.171404], [3.147527, 2.388406, 24.329284], [3.145719, 2.355564, 32.256498], [3.154604, 2.345579, 40.171471], [2.859429, 2.827565, 0.044301], [0.28533, 5.206426, 28.305181], [0.291258, 5.207923, 36.21124], [0.304055, 5.205148, 44.133411], [3.147006, 2.34966, 28.301485], [3.149758, 2.349423, 36.21124], [3.158637, 2.34444, 44.137355], [3.176881, 5.01131, 26.304578], [3.183522, 5.021216, 34.188202], [3.195122, 5.013624, 42.107499], [0.256741, 2.117293, 26.282523], [0.2553, 2.136333, 34.189045], [5.982071, 2.130611, 42.109833], [3.064802, 5.512773, 22.446827], [3.110469, -0.315245, 30.32657], [3.115995, -0.32237, 38.234278], [3.12992, -0.320629, 46.142211], [0.320153, 2.567452, 30.322847], [0.327217, 2.562513, 38.233434], [0.336088, 2.574015, 46.162066]]}}, "run_times": ["r²SCAN relaxation of a strained layer in the DFT code, 4 runs (20 atoms): 72 to 144 s each on 16 vCPUs (Intel Xeon).", "r²SCAN bands and permittivity of a strained layer in the DFT code, 2 runs (20 atoms): 175 to 302 s each on 16 vCPUs (Intel Xeon).", "r²SCAN, HSE06, dielectric-dependent hybrid and spin–orbit levels of a strained layer in the DFT code, 2 runs (20 atoms): 326 to 354 s each on 16 vCPUs (Intel Xeon).", "r²SCAN relaxation of the superlattice (120 atoms): 267 s on 16 vCPUs (AMD EPYC)."]}